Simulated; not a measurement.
{"formula": "BaZnF4", "space_group": "Cmc2_1", "property": "the elastic constants, and the bulk, shear and Young's moduli", "method": {"name": "small strains, starting from the crystal as relaxed in r²SCAN+D4", "program": "our DFT code", "run_in": "r²SCAN+D4", "as_run": ["Our DFT code strained the relaxed crystal, in r²SCAN+D4."], "by_quantity": ["bulk modulus: r²SCAN+D4, Hill's mean"], "in_general": "The cell is strained slightly along each independent direction, its atoms are relaxed, and the elastic constants are read from the stresses, in the ground state's own method and magnetic order. The moduli are Hill's means for a dense polycrystal at 0 K. They say how a perfect crystal gives at first, and nothing of when it yields or breaks. Our DFT code, VASP or ABINIT gives the forces and stresses, and our own scripts fit the constants to them. Outside our DFT code they also relax the atoms, and they correct VASP's stress for its cutoff."}, "notes": ["Our DFT code strained the relaxed crystal, in r²SCAN+D4."], "structure": {"cell": {"a": 4.21, "b": 14.434, "c": 5.8}, "sites": [["Ba", "4a", 0, 0.1458, 0], ["Zn", "4a", 0, 0.4116, 0.0364], ["F", "4a", 0, 0.0778, 0.5457], ["F", "4a", 0, 0.3009, 0.2403], ["F", "4a", 0, 0.3301, 0.7661], ["F", "4a", 0, 0.4721, 0.3594]], "relaxed_in": "r²SCAN+D4", "starting_structure": "a measured one from the Crystallography Open Database"}, "values": {"bulk_modulus_in_GPa": 62, "shear_modulus_in_GPa": 28, "Young's_modulus_in_GPa": 73}, "notes_on_the_results": {"notes": ["Elastic constants in GPa (atoms relaxed under strains of about 1%, x along a and y in the plane of a and b): C₁₁ = 142, C₁₂ = 44.9, C₁₃ = 67.9, C₂₂ = 77.2, C₂₃ = 34.6, C₃₃ = 86.3, C₄₄ = 20.1, C₅₅ = 44.5, C₆₆ = 30.0.", "A polycrystal, by Hill's mean: bulk modulus 62.3 GPa, shear modulus 27.8 GPa, Young's modulus 72.7 GPa, Poisson's ratio 0.31.", "A scan of these strained cells with the program dftd4 found no sharp step in D4."]}, "run_times": {"this_calculation": ["Our DFT code, r²SCAN+D4 relaxation in a fixed cell for the elastic constants, 7 runs (12 atoms, 135 k-points): from 8 s (1 step) to 43 s (6 steps) on 16 vCPUs, summing to 3.5 min.", "dftd4, D4 dispersion coefficients under strain (12 atoms): 1 s on 4 vCPUs (AMD EPYC).", "Together these used 57 vCPU-minutes."]}}